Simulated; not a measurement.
{"formula": "Mg6In2Ga", "space_group": "C2/m", "property": "relaxed structure and formation energy", "method": {"name": "r²SCAN", "program": "dft", "known_error": "On alloys and other crystals with few anions or none in our tests, it missed measured formation enthalpies by 0.05 eV per atom and volumes by 1.5% on average. Its competing phases and elements may have used any of our builds. Put on one zero, their energies agreed within 0.13 meV per atom in nine of ten, but about one magnetic run in fifty ended in another state."}, "notes": ["A learned potential took the relaxation's first steps, and DFT finished it. No distortion of lower symmetry was looked for, except any that an order of spins or orbitals brings, so the crystal may be unstable against one.", "The hull is built from a list of measured and predicted phases of these elements, in the same method. Most of those were relaxed by a learned potential and then loosely by DFT, which in a few left the potential's cell as it was.", "The states at the Fermi level are averaged over about 0.1 eV.", "A label such as Mg1 counts that element's sites, in the structure's order.", "The formation energy is relative to hcp Mg, tetragonal In and α-Ga."], "values": {"formation_energy_eV_per_atom": -0.062, "energy_above_hull_meV_per_atom": 83, "cohesive_energy_eV_per_atom": 2.05, "band_gap_eV": 0.0, "states_at_fermi_level_per_eV_per_atom": 0.39, "unenhanced_sommerfeld_coefficient_mJ_per_K2_per_mol_of_atoms": 0.92, "density_g_per_cm3": 3.74, "volume_Å3_per_atom": 21.96, "magnetic_order": "none", "dimensions_of_bonding": 3, "is_polar": false, "nearest_neighbours_Å": {"Mg–Ga": 2.99, "Mg–In": 3.04}, "neighbours": {"Mg1": "3 Ga (1 at 3.02, 1 at 3.07 and 1 at 3.19 Å), 5 Mg at 3.04 to 3.13 Å and 2 In at 3.07 Å", "Mg2": "1 Ga at 2.99 Å, 4 In at 3.04 to 3.18 Å and 5 Mg at 3.06 to 3.18 Å", "In": "10 Mg at 3.04 to 3.18 Å", "Ga": "10 Mg at 2.99 to 3.19 Å"}, "shortest_distances_of_other_pairs_Å": {"In–Ga": 3.75, "In–In": 3.77}, "lowest_mixture_of_other_formulas": [{"formula": "Mg2In", "space_group": "P-62m", "share_of_atoms": 0.667, "formation_energy_eV_per_atom": -0.13, "structure_is_from": "the Materials Project"}, {"formula": "Mg2Ga", "space_group": "P-62c", "share_of_atoms": 0.333, "formation_energy_eV_per_atom": -0.154, "structure_is_from": "the Materials Project"}], "energy_above_that_mixture_meV_per_atom": 75}, "structure": {"cell": {"a": 5.428, "b": 15.902, "c": 5.282, "beta": 119.9}, "sites": [["Mg", "4i", 0.3231, 0, 0.1603], ["Mg", "8j", 0.175, 0.3382, 0.337], ["In", "4g", 0, 0.1678, 0], ["Ga", "2c", 0, 0, 0.5]], "relaxed_in": "r²SCAN", "before_relaxation": {"source": "a calculated one from the Alexandria database", "space_group": "C2/m", "cell": {"a": 5.522, "b": 15.958, "c": 5.274, "beta": 119.27}, "sites": [["Mg", "4i", 0.3201, 0, 0.1589], ["Mg", "8j", 0.1744, 0.3395, 0.3389], ["In", "4g", 0, 0.1698, 0], ["Ga", "2c", 0, 0, 0.5]]}}, "notes_on_the_results": {"notes": ["The crystal lies 83 meV per atom above another structure of this formula, one from Alexandria in space group P-62m. That structure has a formation energy of −0.145 eV per atom and 21.7 Å³ per atom, and is listed with 9 atoms in its primitive cell. On its own mesh of k-points, that structure's gap is zero in r²SCAN.", "No moments survive from a start with parallel spins."]}, "run_times": {"relaxation_and_ground_state": ["The learned potential PET-MAD, first guess at the structure, which DFT may not use (9 atoms): 14 s on 4 vCPUs (AMD EPYC).", "r²SCAN single point, 2 runs (9 atoms): 15 s (189 k-points, light settings) and 18 s (48 k-points, spin-polarised) on 4 vCPUs (Intel Xeon).", "r²SCAN single point, 2 runs (9 atoms): 5 s (189 k-points, spin-polarised, light settings) and 7 s (448 k-points) on 16 vCPUs (AMD EPYC).", "r²SCAN relaxation, 2 runs (9 atoms, 5 steps): 21 s (448 k-points) and 25 s (192 k-points) on 16 vCPUs (Intel Xeon).", "r²SCAN single point with band energies (9 atoms, 240 k-points, bands at 332 k-points): 11 s on 16 vCPUs (AMD EPYC).", "Together these used 22 vCPU-minutes."]}}